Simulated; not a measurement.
{"formula": "Au7GeBi2", "space_group": "P-4m2", "property": "optical response and colour of a metal", "method": {"name": "r²SCAN", "program": "dft", "known_error": "In our tests on 21 metals, its reflectance near 633 nm missed the measured one by 4 percentage points in the median, but by 19 to 28 in copper, TiN and AuAl₂, and in an earlier test by 38 in VN."}, "notes": ["The spectrum is that of independent particles, without local fields or spin–orbit coupling. The free electrons' damping isn't calculated, but taken as 0.1 eV. The transitions between bands are smeared by 0.1 eV, and their lifetimes, which would smooth peaks and dips, are left out.", "A reflectance is a flat surface's at normal incidence, and the colour is that of its mirror reflection in daylight. They and ε are means over polarisations. The film is free-standing and has that mean ε, and the sunlight is AM1.5G. The sphere is far smaller than the wavelength, and a value for a range is a mean over photon energy.", "r²SCAN puts the filled d bands of Au too high, so any transitions from them begin too low, in a true metal by some tenths of an eV.", "The lowest plasmon is taken as the first energy at which ε₁ rises through zero with an ε₂ under 2, or under 5 if that zero is sharp. The strongest peak of energy loss can lie far higher. Over 8 eV ε₁ often grazes zero, so the plasmon can be many eV wide, and another zero could have counted. Its energy hasn't been tested against measurement."], "values": {"unscreened_plasma_energy_of_free_electrons_eV": 4.17, "least_unscreened_plasma_energy_over_polarisations_eV": 2.77, "polarisation_of_plasmon_and_onset": "across c", "lowest_plasmon_eV": 10.45, "interband_onset_eV": null, "reflectance_percent": {"450 nm": 59, "550 nm": 67, "633 nm": 71, "650 nm": 72}, "permittivity_at_633_nm": {"ε1": -16, "ε2": 21}, "interband_ε2": {"0.5 eV": 162, "0.75 eV": 107, "1 eV": 67, "1.25 eV": 40, "1.5 eV": 30, "2 eV": 20, "3 eV": 13, "5 eV": 5.7}, "plasmonic_quality_−ε1/ε2_at_633_nm": 0.78, "colour_CIELAB": {"L*": 86, "a*": 1, "b*": 6, "C*": 7}, "sunlight_absorbed_by_an_opaque_piece_percent": 28, "daylight_through_a_10_nm_film_percent": 22, "width_of_hyperbolic_range_eV": 0.0, "absorption_of_a_small_sphere_in_water_um2_per_um3": {"400 to 700 nm": 15, "700 to 1350 nm": 3.0}, "mean_interband_ε2_from_800_to_2500_nm": 75}, "structure": {"cell": {"a": 3.921, "c": 13.663}, "sites": [["Au", "1a", 0, 0, 0], ["Au", "1b", 0.5, 0.5, 0], ["Au", "1c", 0.5, 0.5, 0.5], ["Au", "2g", 0, 0.5, 0.1507], ["Au", "2g", 0, 0.5, 0.3528], ["Ge", "1d", 0, 0, 0.5], ["Bi", "2g", 0, 0.5, 0.7506]], "relaxed_in": "r²SCAN", "starting_structure": "a calculated one from the Alexandria database"}, "ground_state": {"method": "r²SCAN", "program": "dft", "energy_above_hull_meV_per_atom": 105, "magnetic_order": "none"}, "notes_on_the_results": {"notes": ["The free electrons' plasma energy is 4.17 eV (4.7 across c and 2.8 along c). The plasmon is given for light polarised across c, where the crystal conducts best. With the transitions between bands, the lowest plasmon lies at 10.45 eV, where that polarisation's ε₁ rises through zero and ε₂, with the free electrons' part, is 1.7.", "For light polarised across c, the ε₂ of the transitions between bands is already over 1 at 0.3 eV, the lowest energy that is looked at, so no onset is given. A clear window, in which it stays under 1 just above the plasmon, is looked for only where the plasmon lies under 5 eV.", "At 633 nm, depending on the polarisation, it reflects 74% across c and 67% along c, a contrast of 7 points.", "The absorption of a small sphere of it in water has no strong, clear peak between 0.5 and 5 eV, but rises to 94 μm² per μm³ by 5 eV. The sphere's plasmon needs ε₁ near −3.5 and a small ε₂.", "From 0.3 eV, the lowest energy that is looked at, to 0.54 eV, ε₁ is negative for one polarisation and positive for another. But to count as hyperbolic it has to be larger in size than ε₂ in both, and no such range is 0.05 eV wide. Within that stretch it comes nearest at 0.30 eV, where ε is −103 + 301i across c and 61 + 208i along c."]}, "run_times": {"this_property": ["r²SCAN single point with independent-particle optics (10 atoms, 288 k-points, 152 bands, k·p interpolation between the k-points): 2.7 min on 4 vCPUs (Intel Xeon)."]}}